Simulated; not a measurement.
{"formula": "C12H8O2", "space_group": "P2_1/c", "property": "orbital make-up of the electronic states", "method": {"name": "r²SCAN+rVV10, with Löwdin's projections of the states", "program": "our DFT code", "known_error": "In our tests on 61 crystals, our DFT code and VASP agreed within 0.05 eV on a centre and 1 point on a share nine times in ten, but another choice of orbitals often changes a share by 10 to 60% of itself, and typically moves a centre by 0.1 eV, or by 0.3 for an early metal's d and 0.7 for a metal's p."}, "notes": ["Our DFT code projects the states on free atoms' orbitals, made orthogonal by Löwdin's method, and our own script averages over energy, so counts and shares are approximate.", "A shell's centre is the mean energy of the middle 80% of its filled states, over all its element's atoms, and its marks are the means around their 10% and 90% points. Its count includes its share of the bonds, so a formally empty shell has one too.", "What a shell has below the lowest energy that is counted, as in the 2s bands of N, O and F, is left out, so its count can be short.", "Energies are from the valence-band top, and states are counted down to −12 eV. A shell may have gaps between its marks, so its centre is a mean and needn't be a level. Weight in a distant band can pull a mark far out, and the centre too.", "The shares of the highest filled and the lowest empty state are means over any states that are degenerate with them. Those within 0.3 eV can differ, since a flatter band nearby can outweigh that state.", "The rest of the states lies in shells that aren't named, such as most elements' outer s, or in no orbital, as between the atoms."], "caution": "The crystal's structure or ground state is in some doubt; see the notes after the results.", "structure": {"cell": {"a": 3.66, "b": 11.792, "c": 9.41, "beta": 89.71}, "sites": [["C", "4e", 0.0752, 0.1227, 0.1958], ["C", "4e", 0.1757, 0.1903, 0.3189], ["C", "4e", 0.1759, 0.0031, 0.1997], ["C", "4e", 0.3321, 0.5429, 0.8162], ["C", "4e", 0.3424, 0.1439, 0.4326], ["C", "4e", 0.4209, 0.0243, 0.4395], ["H", "4e", 0.1089, 0.2202, 0.8173], ["H", "4e", 0.1166, 0.5477, 0.6064], ["H", "4e", 0.3888, 0.6329, 0.8171], ["H", "4e", 0.4155, 0.1988, 0.5198], ["O", "4e", 0.0925, 0.6643, 0.4059]], "relaxed_in": "r²SCAN+rVV10", "starting_structure": "a measured one from the Crystallography Open Database"}, "values": {"filled_shells": {"C 2p": {"electrons_per_atom": 2.7, "centre_eV": -4.74, "lower_mark_eV": -9.3, "upper_mark_eV": -0.9}, "H 1s": {"electrons_per_atom": 0.7, "centre_eV": -5.67, "lower_mark_eV": -9.8, "upper_mark_eV": -3.0}, "O 2p": {"electrons_per_atom": 4.6, "centre_eV": -2.87, "lower_mark_eV": -6.2, "upper_mark_eV": -0.2}}, "shares_within_0.3_eV_of_the_valence_band_top_percent": {"O 2p": 51, "C 2p": 44, "H 1s": 2, "the rest": 3}, "shares_within_0.3_eV_of_the_conduction_band_bottom_percent": {"C 2p": 73, "O 2p": 26, "the rest": 1}, "shares_of_the_highest_filled_state_percent": {"O 2p": 67, "C 2p": 26, "H 1s": 4, "the rest": 3}, "shares_of_the_lowest_empty_state_percent": {"C 2p": 73, "O 2p": 26, "the rest": 1}}, "ground_state": {"method": "r²SCAN+rVV10", "program": "our DFT code", "energy_above_hull_meV_per_atom": 276, "magnetic_order": "none"}, "notes_on_the_results": {"notes": ["The remaining notes are on the crystal's structure and ground state.", "Another structure of this formula, one from the Materials Project in space group Pbcn, whose strongest bonds, judged by their lengths, form chains, lies 27 meV per atom below the crystal.", "In our tests on crystals of molecules, so narrow a gap in r²SCAN+rVV10 was typically 25 to 40% narrower than HSE06's, which may itself be too narrow."]}, "run_times": {"this_property": ["Our DFT code, r²SCAN+rVV10 single point with density of states (44 atoms, 72 k-points, 450-point k-mesh for the density of states): 62 s on 16 vCPUs (AMD EPYC)."]}}